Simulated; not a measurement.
{"formula": "Tm2YbSe4", "space_group": "Pnma", "property": "electric field gradients and quadrupole couplings", "method": {"name": "r²SCAN+rVV10", "program": "our DFT code", "known_error": "In our tests on 74 crystals, 83 quadrupole couplings of various elements lay typically 10% from the measured ones, and within 25% four times in five, though small ones can be far off."}, "notes": ["The gradients are for atoms at rest. Vzz is the tensor's principal value of largest size. A site's number counts its element's sites in the structure's order.", "Spin–orbit coupling is left out, which can move the gradients at and beside Yb. In our tests it moved some heavy elements' by next to nothing, and Bi's in Bi₂Se₃ by over half.", "In our tests on five metals of lanthanides with 4f in the core, each relaxed in both codes, our DFT code's and VASP's gradients at atoms other than the lanthanide and Pt differed by up to a quarter, and small ones and their asymmetries by more.", "The remaining notes are on the crystal's structure and ground state.", "Tm is calculated as trivalent, with its 4f electrons held in the core, so their moment and levels are left out. Its PAW file is pslibrary's, regenerated with an added f projector that was set by agreement with VASP.", "r²SCAN binds trivalent Yb too weakly, by about 0.6 eV for each Yb atom beyond its usual error, and divalent YbCl₂ by 0.4, in our tests against measurement."], "caution": "Some of these results are doubtful; see the notes after them.", "structure": {"cell": {"a": 13.216, "b": 3.961, "c": 13.452}, "sites": [["Tm", "4c", 0.1075, 0.25, 0.0793], ["Tm", "4c", 0.1481, 0.25, 0.6994], ["Yb", "4c", 0.3689, 0.25, 0.9144], ["Se", "4c", 0.0345, 0.25, 0.8789], ["Se", "4c", 0.2144, 0.25, 0.262], ["Se", "4c", 0.2563, 0.25, 0.5205], ["Se", "4c", 0.4709, 0.25, 0.1144]], "relaxed_in": "r²SCAN+rVV10", "starting_structure": "a calculated one from the Materials Project"}, "values": {"sites": {"Tm1": {"Vzz_1e21_V_per_m2": null}, "Tm2": {"Vzz_1e21_V_per_m2": null}, "Yb": {"Vzz_1e21_V_per_m2": null}, "Se1": {"Vzz_1e21_V_per_m2": -4.04, "asymmetry": 0.41, "Vzz_axis": "along b"}, "Se2": {"Vzz_1e21_V_per_m2": -1.83, "asymmetry": 0.96, "Vzz_axis": "at 59° to its shortest bond (to Tm)"}, "Se3": {"Vzz_1e21_V_per_m2": -3.62, "asymmetry": 0.07, "Vzz_axis": "towards a neighbouring Tm"}, "Se4": {"Vzz_1e21_V_per_m2": -2.95, "asymmetry": 0.36, "Vzz_axis": "towards a neighbouring Yb"}}}, "ground_state": {"method": "r²SCAN+rVV10", "program": "our DFT code", "energy_above_hull_meV_per_atom": 0, "magnetic_order_without_the_4f_moments_of_Tm": "none"}, "notes_on_the_results": {"notes": ["In 10²¹ V/m², Vzz comes out as +4.91 (asymmetry 0.29) at Tm1 and +2.68 (asymmetry 0.22) at Tm2. That isn't given as a value, since the 4f electrons are frozen as a round shell, which leaves out their own gradient.", "In 10²¹ V/m², Vzz comes out as −3.65 (asymmetry 0.70) at Yb. That isn't given as a value, since the f shell may be partly filled, and this calculation can't be relied on for which of its orbitals are filled.", "By Löwdin's projections, Se1's p orbital along the axis of Vzz holds 1.60 electrons, and the two across it 1.57 each on average; Se3's p orbital along the axis of Vzz holds 1.57 electrons, and the two across it 1.55 each on average; Se4's p orbital along the axis of Vzz holds 1.59 electrons, and the two across it 1.55 each on average. These counts move charge from anions to cations, so they compare only between sites with like neighbours, and to about 0.03 electron. In our tests an imbalance of under 0.2 electron followed the gradient poorly.", "Where the asymmetry is near 1, Vzz's sign and axis say little.", "The remaining notes are on the crystal's structure and ground state.", "r²SCAN puts ytterbium's filled 4f states too high, which often closes a gap. In that functional the crystal's electrons nearly fill whole bands, so the real one may well be a semiconductor."]}, "run_times": {"this_property": ["Our DFT code, r²SCAN+rVV10 single point with electric field gradients, 2 runs (28 atoms): 90 s (108 k-points) and 97 s (144 k-points) on 16 vCPUs (AMD EPYC).", "Our DFT code, r²SCAN+rVV10 single point (28 atoms, 126 k-points): 1.7 min on 16 vCPUs (AMD EPYC).", "Together these used 77 vCPU-minutes."]}}